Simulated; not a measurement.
{"formula": "Ba7I2Cl12", "space_group": "P-6", "property": "relaxed structure and formation energy", "method": {"name": "r²SCAN+rVV10", "program": "dft"}, "notes": ["A learned potential took the relaxation's first steps, and DFT finished it. No distortion of lower symmetry was looked for, except any that an order of spins or orbitals brings, so the crystal may be unstable against one.", "The values with spin–orbit coupling rest on a further run, with no atom moved. All the others leave it out.", "The hull is built from a list of measured and predicted phases of these elements, in the same method. Most of those were relaxed by a learned potential and then loosely by DFT, which in a few left the potential's cell as it was.", "A label such as Ba1 counts that element's sites, in the structure's order.", "The formation energy is relative to bcc Ba, solid I₂ and Cl₂ molecules.", "Our list of phases has no other structure of this formula, so none was compared.", "The gap of a halide in r²SCAN+rVV10 is typically 25 to 35% too narrow, by our tests.", "With spin–orbit coupling a gap in r²SCAN+rVV10 is usually too narrow, so it needn't be nearer the real one than the gap without."], "structure": {"cell": {"a": 12.523, "c": 4.772}, "sites": [["Ba", "1a", 0, 0, 0], ["Ba", "3j", 0.4115, 0.1186, 0], ["Ba", "3k", 0.1206, 0.711, 0.5], ["I", "1c", "1/3", "2/3", 0], ["I", "1f", "2/3", "1/3", 0.5], ["Cl", "3j", 0.1187, 0.2774, 0], ["Cl", "3j", 0.4336, 0.3736, 0], ["Cl", "3k", 0.05, 0.4367, 0.5], ["Cl", "3k", 0.2196, 0.1237, 0.5]], "relaxed_in": "r²SCAN+rVV10", "before_relaxation": {"source": "a calculated one from the Alexandria database", "space_group": "P-6", "cell": {"a": 12.738, "c": 4.884}, "sites": [["Ba", "1a", 0, 0, 0], ["Ba", "3j", 0.4145, 0.1167, 0], ["Ba", "3k", 0.1177, 0.7128, 0.5], ["I", "1c", "1/3", "2/3", 0], ["I", "1f", "2/3", "1/3", 0.5], ["Cl", "3j", 0.1169, 0.2773, 0], ["Cl", "3j", 0.4313, 0.3697, 0], ["Cl", "3k", 0.0504, 0.4391, 0.5], ["Cl", "3k", 0.2182, 0.1233, 0.5]]}}, "values": {"formation_energy_eV_per_atom": -2.91, "energy_above_hull_meV_per_atom": 2, "cohesive_energy_eV_per_atom": 4.54, "band_gap_eV": 4.7, "gap_is_direct": true, "least_direct_gap_eV": 4.7, "density_g_per_cm3": 4.2, "volume_Å3_per_atom": 30.87, "magnetic_order": "none", "formation_energy_with_spin_orbit_eV_per_atom": -2.908, "band_gap_with_spin_orbit_eV": 4.46, "least_direct_gap_with_spin_orbit_eV": 4.46, "dimensions_of_bonding": 3, "is_polar": false, "nearest_neighbours_Å": {"Ba–Cl": 3.02, "Ba–I": 3.81}, "neighbours": {"Ba1": "9 Cl (3 at 3.02 and 6 at 3.38 Å) [BaCl₉ tricapped trigonal prism]", "Ba2": "7 Cl at 3.07 to 3.41 Å and 2 I at 3.81 Å", "Ba3": "7 Cl at 3.07 to 3.24 Å and 2 I at 3.82 Å", "I1 and I2": "6 Ba at 3.81 to 3.82 Å", "Cl1": "4 Ba (1 at 3.02 and 3 at 3.07 Å)", "Cl2 and Cl3": "4 Ba at 3.07 to 3.18 Å", "Cl4": "5 Ba (1 at 3.24, 2 at 3.38 and 2 at 3.41 Å)"}, "lowest_mixture_of_other_formulas": [{"formula": "BaCl2", "space_group": "Pnma", "share_of_atoms": 0.714, "formation_energy_eV_per_atom": -3.03, "structure_is_from": "the Materials Project"}, {"formula": "BaICl", "space_group": "Pnma", "share_of_atoms": 0.286, "formation_energy_eV_per_atom": -2.617, "structure_is_by_analogy": true}], "energy_above_that_mixture_meV_per_atom": 2}, "notes_on_the_results": {"notes": ["Through its 9 Cl, Ba1 shares faces with 5 Ba, edges with 6 Ba, and corners with 6 Ba. Through its 2 I and 7 Cl, Ba2 shares faces with 5 Ba, edges with 6 Ba, and corners with 6 Ba. Through its 2 I and 7 Cl, Ba3 shares faces with 4 Ba, edges with 8 Ba, and corners with 4 Ba.", "The relaxed crystal is itself among the listed phases, one from Alexandria.", "No moments survive from a start with parallel spins.", "The band gap is direct, at Γ."], "on_the_method": {"known_error": "On compounds with a large volume per atom in our tests, it missed measured formation enthalpies by 0.06 eV per atom and volumes by 1.7% on average. Its competing phases and elements may have used any of our builds. Put on one zero, their energies agreed within 0.13 meV per atom in nine of ten, but about one magnetic run in fifty ended in another state."}}, "run_times": {"relaxation_and_ground_state": ["The learned potential PET-MAD, first guess at the structure, which DFT may not use (21 atoms): 7 s on 4 vCPUs (AMD EPYC).", "r²SCAN+rVV10 single point, 2 runs (21 atoms): 19 s (16 k-points) and 40 s (20 k-points, spin-polarised) on 4 vCPUs (Intel Xeon).", "r²SCAN+rVV10 single point (21 atoms, 72 k-points): 7 s on 16 vCPUs (AMD EPYC).", "r²SCAN+rVV10 relaxation (21 atoms, 20 k-points, 5 steps): 7 s on 16 vCPUs (AMD EPYC).", "r²SCAN+rVV10 single point with band energies (21 atoms, 20 k-points, bands at 40 k-points): 11 s on 16 vCPUs (AMD EPYC).", "r²SCAN+rVV10 single point with band energies (21 atoms, 20 k-points, bands at 3 k-points): 26 s on 4 vCPUs (Intel Xeon).", "r²SCAN+rVV10+SOC single point with band energies, 2 runs (21 atoms, 16 k-points): 20 s (bands at 9 k-points) and 31 s (with a search for the band edges over many further k-points) on 16 vCPUs (Intel Xeon).", "Together these used 26 vCPU-minutes."]}}